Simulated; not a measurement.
{"formula": "La2Pd9Ag", "space_group": "P4/mmm", "property": "electric field gradients and quadrupole couplings", "method": {"name": "r²SCAN", "program": "our DFT code", "known_error": "In our tests on 74 crystals, 83 quadrupole couplings of various elements lay typically 10% from the measured ones, and within 25% four times in five, though small ones can be far off."}, "notes": ["The gradients are for atoms at rest. Vzz is the tensor's principal value of largest size. A coupling is the size of eQVzz/h, for the isotope's tabulated quadrupole moment Q (Stone, IAEA, INDC(NDS)-0833, 2021). A site's number counts its element's sites in the structure's order."], "caution": "Some of these results are doubtful; see the notes after them.", "structure": {"cell": {"a": 4.168, "c": 12.135}, "sites": [["La", "2g", 0, 0, 0.3223], ["Pd", "1c", 0.5, 0.5, 0], ["Pd", "2e", 0, 0.5, 0.5], ["Pd", "2h", 0.5, 0.5, 0.3288], ["Pd", "4i", 0, 0.5, 0.1543], ["Ag", "1a", 0, 0, 0]], "relaxed_in": "r²SCAN", "starting_structure": "a calculated one from the Alexandria database"}, "values": {"sites": {"La": {"Vzz_1e21_V_per_m2": -0.64, "asymmetry": 0.0, "Vzz_axis": "along c", "isotope": "139La", "quadrupole_coupling_size_MHz": 3.17, "highest_NQR_line_MHz": 0.68}, "Pd1": {"Vzz_1e21_V_per_m2": -1.48, "asymmetry": 0.0, "isotope": "105Pd", "quadrupole_coupling_size_MHz": 23.7, "highest_NQR_line_MHz": 7.1}, "Pd2": {"Vzz_1e21_V_per_m2": -12.7, "asymmetry": 0.05, "isotope": "105Pd", "quadrupole_coupling_size_MHz": 203, "highest_NQR_line_MHz": 61.0}, "Pd3": {"Vzz_1e21_V_per_m2": -13.8, "asymmetry": 0.0, "isotope": "105Pd", "quadrupole_coupling_size_MHz": 220, "highest_NQR_line_MHz": 66.1}, "Pd4": {"Vzz_1e21_V_per_m2": -7.8, "asymmetry": 0.33, "isotope": "105Pd", "quadrupole_coupling_size_MHz": 124, "highest_NQR_line_MHz": 36.5}, "Ag": {"Vzz_1e21_V_per_m2": -0.13, "asymmetry": 0.0}}}, "ground_state": {"method": "r²SCAN", "program": "our DFT code", "energy_above_hull_meV_per_atom": 53, "magnetic_order": "none"}, "notes_on_the_results": {"notes": ["The gradient at Pd1, Pd2, Pd3 and Pd4 is what is left of large parts that cancel. In our repeats of gradients over 0.3 × 10²¹ V/m² that passed our other checks, our DFT code's and VASP's sizes differed by over a quarter at 3 of 36 sites of Pd and 12 of 55 of Pt.", "At Pd1, Pd2, Pd3, Pd4 and Ag, a coarser mesh of k-points may change the gradient by up to a quarter, or by 0.04 × 10²¹ V/m² where it is small."]}, "run_times": {"this_property": ["Our DFT code, r²SCAN single point with electric field gradients (12 atoms, 968 k-points): 24 s on 16 vCPUs (Intel Xeon).", "Our DFT code, r²SCAN single point with electric field gradients (12 atoms, 432 k-points): 42 s on 4 vCPUs (Intel Xeon).", "Together these used 9.2 vCPU-minutes."]}}